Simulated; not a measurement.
{"formula": "ReAl6", "space_group": "Cmcm", "property": "Seebeck coefficient against doping and temperature", "of": {"carriers": "electrons"}, "method": {"name": "Boltzmann equation at a constant relaxation time, on r²SCAN's bands with spin–orbit coupling", "program": "The DFT code and BoltzTraP2 26.3.1", "known_error": "In our tests on six undoped semimetals at 300 K, it had the wrong sign in four, and missed the measured coefficients by 9 to 177 μV/K. In later tests with the DFT code on ScAs and WSi₂, whose bands overlap by over 1 eV, it had the right signs, and missed their small coefficients by up to 7 μV/K. Our only test on a doped crystal whose bands overlap by over 0.1 eV in r²SCAN was Cu₃SbSe₄, which is really a semiconductor, and there it missed measured coefficients by up to 340 μV/K."}, "notes": ["Each mass is that of one parabolic band with as many electrons and the same conductivity or Seebeck coefficient. Those are of the electrons alone, and count the undoped crystal's own among them.", "The values without an axis are for grains of all orientations side by side.", "While one sign of carrier conducts, the coefficient depends on how the relaxation time changes with energy, and not on its length. The second set of values has scattering in proportion to the density of states, which in doped crystals missed measurements by more, nearly always falling short, and sometimes had the wrong sign. Among undoped semimetals it had the measured sign in CoSi, NbP, NbAs, TaAs and ScAs, but on r²SCAN's bands not in Fe₂VAl.", "Doping only moves the Fermi level in the static crystal's bands, which is crude at 10²¹ per cm³. Phonon drag and polarons are left out, and whether the crystal can be so doped or so heated isn't calculated."], "caution": "Some of these results are doubtful; see the notes after them.", "structure": {"cell": {"a": 7.592, "b": 6.573, "c": 8.99}, "sites": [["Re", "4c", 0, 0.0425, 0.25], ["Al", "8e", 0.1754, 0, 0], ["Al", "8f", 0, 0.3675, 0.1004], ["Al", "8g", 0.1808, 0.7078, 0.25]], "relaxed_in": "r²SCAN", "starting_structure": "a calculated one from the Materials Project"}, "values": {"seebeck_coefficient_microvolt_per_K": null}, "ground_state": {"method": "r²SCAN", "program": "dft", "energy_above_hull_meV_per_atom": 15, "magnetic_order": "none"}, "notes_on_the_results": {"notes": ["The interpolation misses further points by about 13 meV, which is more than our check allows. So the figures are only a guide, and aren't counted as this crystal's values.", "The undoped crystal's own electrons and holes change the coefficient by 10 μV/K or more up to 10²¹ per cm³ at 300 K, up to 10²¹ at 600 K and up to 10²¹ at 900 K, and the second set's often at heavier doping and lower temperature too. Those values, of which some even have their sign reversed, hang on the overlap, and on giving electrons and holes the same relaxation time.", "The bands have an overlap of 1.58 eV, against an overlap of 1.54 eV without spin–orbit coupling. A narrow gap or an overlap can change much with the method, and these results with it.", "Within 0.3 eV of their bottom, the conduction bands have minima at a point near k = (0.15, 0.18, 0.5) (4 valleys) and at the zone-boundary point k = (0, 0, 0.5) (one valley, 0.01 eV higher). Here k is in the reciprocal axes of the conventional cell. Valleys with a barrier of under 15 meV between them count as one.", "BoltzTraP2 interpolated the bands from 787 k-points that symmetry leaves distinct, and misses further points in and around the overlap by about 13 meV.", "If the real crystal has a gap, even HSE06 may leave it too narrow or closed, since the structure was relaxed without one, which can move the bonds that set it.", "The undoped values hang on the overlap, and the coefficient above all on the assumption that electrons and holes have the same relaxation time.", "No doping that was calculated gives the coefficient the carriers' own sign, so they have no power factor."]}, "run_times": {"this_property": ["r²SCAN+SOC single point with band energies, 4 runs (14 atoms, 256 k-points): from 24 s (bands at 265 k-points) to 78 s (bands at 262 k-points) on 16 vCPUs, summing to 3.1 min.", "BoltzTraP2, band interpolation and Boltzmann transport (14 atoms, 14 bands, 787 irreducible k-points): 25 s on 4 vCPUs (AMD EPYC).", "BoltzTraP2, band interpolation and search for valleys (14 atoms, 14 bands, 787 irreducible k-points): 18 s on 4 vCPUs (AMD EPYC).", "Together these used 52 vCPU-minutes."]}}